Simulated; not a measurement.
{"formula": "BeAlF5", "space_group": "C2/c", "property": "spin–orbit splittings at the band edges", "method": {"name": "r²SCAN with spin–orbit coupling", "program": "dft", "known_error": "In our tests on 11 semiconductors with no atom heavier than tellurium, r²SCAN's split-off energies were typically 5% under the measured ones (in Carrier and Wei, arXiv:cond-mat/0403409), while its gaps are usually too narrow, and its spin splittings have had only one test against measurement (Sakano et al., arXiv:1205.3005)."}, "notes": ["The bands, and so the gap, were made self-consistent with spin–orbit coupling, with no atom moved.", "The crystal has an inversion, which with time reversal keeps every level twofold, so no band's spins are split.", "Coordinates of k are in the reciprocal axes of the conventional cell.", "The remaining notes are on the crystal's structure and ground state.", "The gap of a halide in r²SCAN is typically 25 to 35% too narrow, by our tests."], "structure": {"cell": {"a": 7.047, "b": 7.027, "c": 6.957, "beta": 119.69}, "sites": [["Be", "4e", 0, 0.3775, 0.25], ["Al", "4a", 0, 0, 0], ["F", "4e", 0, 0.931, 0.25], ["F", "8f", -0.0044, 0.2474, 0.0669], ["F", "8f", 0.2058, 0.5038, 0.3508]], "relaxed_in": "r²SCAN", "starting_structure": "a calculated one from the Alexandria database"}, "values": {"r²SCAN_gap_without_the_coupling_eV": 9.21, "r²SCAN_gap_with_the_coupling_eV": 9.21, "valence_top_at": "zone-boundary point k = (0.5, 0.5, 0)", "conduction_bottom_at": "Γ", "valence_spin_splitting_meV": 0, "valence_spin_splitting_coefficient_α_eV_Å": 0, "conduction_spin_splitting_meV": 0, "conduction_spin_splitting_coefficient_α_eV_Å": 0}, "ground_state": {"method": "r²SCAN", "program": "dft", "energy_above_hull_meV_per_atom": 5, "magnetic_order": "none"}, "notes_on_the_results": {"notes": ["Without the coupling, neither edge is a threefold level that lies clear of the other bands, so no split-off energy is given."]}, "run_times": {"this_property": ["r²SCAN+SOC single point with band energies (14 atoms, 64 k-points, with a search for the band edges over many further k-points): 13 s on 16 vCPUs (AMD EPYC)."]}}